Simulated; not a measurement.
{"material": "amorphous Al₀.₆P₀.₄O₁.₉ on GaN", "family": "amorphous insulators on GaN and silicon carbide", "design": {"channel": "GaN", "host": "Al", "guest": "P", "share": 0.4, "nitrogen": 0}, "what": "one periodic stack of amorphous Al₀.₆P₀.₄O₁.₉ and GaN(0001), with two interfaces", "formula": "Al25Ga120H18N120O89P17", "method": "Quenched from the melt with the learned potential PET-MAD, and partly relaxed in r²SCAN with the channel's inner planes held. The barriers use this stack's line-up, HSE06 edges for the channel, and dielectric-dependent PBE0 edges for the vibrating glass. The channel is two mirrored halves, whose backs are capped with hydrogen and face each other across a gap.", "check_against_measurements": {"summary": "Barriers for holes were compared with 18 photoemission values from three groups, mostly of simple oxides on GaN. A change of insulator within one group's values was 0.63 eV off, against 1.03 eV for predicting no change, but among the metal oxides alone it was hardly better than predicting no change. Barriers for electrons failed the same check (1.6 eV off, no better than no change), and oxynitrides, the interface's own dipole and the other properties are unchecked.", "properties": {"barrier for holes": {"bar": "missed, with an error in a change of 0.63 eV, where 0.5 was allowed and predicting no change gives 1.03", "least_change_taken_as_resolved": "0.65 eV"}}, "failed": {"barrier for electrons": "an error in a change of 1.63 eV, against a bar of 0.50 and 1.60 for predicting no change"}}, "known_limit": "Against 12 measured cases on GaN and SiC, ten of this method's conduction edges were within about 0.8 eV, as often high as low. MgO's was about 3 eV too low, and that of an oxide of Al and Ti 1.5 eV too high. So a change in the barrier for electrons between insulators was no better than predicting none.", "caveats": ["By our own rule, a cell is partly crystallised if its cations' strongest Bragg peak is over half a perfect crystal's. Glassy ones have 0.15 to 0.4 of it, and some lie between.", "The hybrid's gaps of these glasses can miss those of real films by about 2 eV either way. Silica's is 9.9 eV against a measured 8.9 (Afanas'ev and Stesmans, 2000), and MgO's barriers on GaN are 2.3 eV for holes and 0.1 for electrons, against a measured 1.2 and 2.8 (Supardan and colleagues, 2019)."], "against_photoemission": "This very pair wasn't compared. In the check's Al₂O₃ on GaN, the insulator's conduction edge over the channel's valence edge is 0.13 eV above the median of 3 series of measurements (whose values span 0.8 eV), and the barrier for holes is within 0.1 eV of the median of 2 series of measurements (whose values span 0.8 eV). In the check's Al₀.₆₄Ti₀.₃₆O₁.₆₈ on GaN, the insulator's conduction edge over the channel's valence edge is 1.55 eV above one group's measured value, and the barrier for holes is 0.66 eV above one group's measured value. This design may miss by another amount.", "quench_ps": 13.8, "partly_crystallised": false, "strongest_bragg_peak_of_the_cations": 0.158, "barriers_ev": {"electrons": 3.57, "holes": 1.899}, "r2scan_gap_at_one_k_point_ev": 1.695, "largest_force_left_ev_angstrom": 0.225, "structure_from_learned_potential": {"lattice_angstrom": [[9.567, 5.524, 0.0], [-9.567, 5.524, 0.0], [0.0, 0.0, 47.485]], "sites_fractional": [["Ga", 0.0057, 0.5079, 0.5908], ["Ga", 0.1748, 0.8355, 0.5908], ["Ga", 0.0019, 0.0058, 0.5927], ["Ga", 0.1643, 0.3322, 0.5906], ["Ga", 0.3316, 0.6651, 0.59], ["Ga", 0.3303, 0.1592, 0.5917], ["Ga", 0.4996, 0.4941, 0.5902], ["Ga", 0.6663, 0.8305, 0.5891], ["Ga", 0.5022, 0.9981, 0.5905], ["Ga", 0.665, 0.3306, 0.5884], ["Ga", 0.8286, 0.6605, 0.5924], ["Ga", 0.8316, 0.1682, 0.5882], ["N", 0.1689, 0.669, 0.5753], ["N", 0.3379, 0.9985, 0.5763], ["N", 0.1655, 0.167, 0.5773], ["N", 0.3334, 0.4968, 0.5783], ["N", 0.5, 0.8285, 0.5769], ["N", 0.4951, 0.3265, 0.5766], ["N", 0.6656, 0.6623, 0.5768], ["N", 0.8332, 0.0001, 0.5772], ["N", 0.6676, 0.1675, 0.5759], ["N", 0.8351, 0.4999, 0.5772], ["N", 0.9994, 0.8336, 0.5812], ["N", 0.9998, 0.337, 0.5772], ["Ga", 0.167, 0.6672, 0.5355], ["Ga", 0.3341, 0.0, 0.536], ["Ga", 0.1668, 0.1667, 0.5365], ["Ga", 0.3335, 0.4995, 0.5365], ["Ga", 0.4997, 0.8327, 0.536], ["Ga", 0.4984, 0.3317, 0.536], ["Ga", 0.6666, 0.6656, 0.5361], ["Ga", 0.8338, 0.9999, 0.536], ["Ga", 0.6664, 0.1666, 0.5354], ["Ga", 0.8342, 0.5004, 0.5363], ["Ga", 0.9999, 0.8334, 0.5376], ["Ga", 0.0004, 0.3348, 0.5361], ["N", 0.0, 0.5, 0.5227], ["N", 0.1667, 0.8333, 0.5227], ["N", 0.0, 0.0, 0.5227], ["N", 0.1667, 0.3333, 0.5227], ["N", 0.3333, 0.6667, 0.5227], ["N", 0.3333, 0.1667, 0.5227], ["N", 0.5, 0.5, 0.5227], ["N", 0.6667, 0.8333, 0.5227], ["N", 0.5, 0.0, 0.5227], ["N", 0.6667, 0.3333, 0.5227], ["N", 0.8333, 0.6667, 0.5227], ["N", 0.8333, 0.1667, 0.5227], ["Ga", 0.0, 0.5, 0.4815], ["Ga", 0.1667, 0.8333, 0.4815], ["Ga", 0.0, 0.0, 0.4815], ["Ga", 0.1667, 0.3333, 0.4815], ["Ga", 0.3333, 0.6667, 0.4815], ["Ga", 0.3333, 0.1667, 0.4815], ["Ga", 0.5, 0.5, 0.4815], ["Ga", 0.6667, 0.8333, 0.4815], ["Ga", 0.5, 0.0, 0.4815], ["Ga", 0.6667, 0.3333, 0.4815], ["Ga", 0.8333, 0.6667, 0.4815], ["Ga", 0.8333, 0.1667, 0.4815], ["N", 0.1667, 0.6667, 0.468], ["N", 0.3333, 1.0, 0.468], ["N", 0.1667, 0.1667, 0.468], ["N", 0.3333, 0.5, 0.468], ["N", 0.5, 0.8333, 0.468], ["N", 0.5, 0.3333, 0.468], ["N", 0.6667, 0.6667, 0.468], ["N", 0.8333, 1.0, 0.468], ["N", 0.6667, 0.1667, 0.468], ["N", 0.8333, 0.5, 0.468], ["N", 0.0, 0.8333, 0.468], ["N", 1.0, 0.3333, 0.468], ["Ga", 0.1667, 0.6667, 0.4268], ["Ga", 0.3333, 1.0, 0.4268], ["Ga", 0.1667, 0.1667, 0.4268], ["Ga", 0.3333, 0.5, 0.4268], ["Ga", 0.5, 0.8333, 0.4268], ["Ga", 0.5, 0.3333, 0.4268], ["Ga", 0.6667, 0.6667, 0.4268], ["Ga", 0.8333, 1.0, 0.4268], ["Ga", 0.6667, 0.1667, 0.4268], ["Ga", 0.8333, 0.5, 0.4268], ["Ga", 0.0, 0.8333, 0.4268], ["Ga", 1.0, 0.3333, 0.4268], ["N", 0.0, 0.5, 0.4133], ["N", 0.1667, 0.8333, 0.4133], ["N", 0.0, 0.0, 0.4133], ["N", 0.1667, 0.3333, 0.4133], ["N", 0.3333, 0.6667, 0.4133], ["N", 0.3333, 0.1667, 0.4133], ["N", 0.5, 0.5, 0.4133], ["N", 0.6667, 0.8333, 0.4133], ["N", 0.5, 0.0, 0.4133], ["N", 0.6667, 0.3333, 0.4133], ["N", 0.8333, 0.6667, 0.4133], ["N", 0.8333, 0.1667, 0.4133], ["Ga", 0.0, 0.5, 0.3721], ["Ga", 0.1667, 0.8333, 0.3721], ["Ga", 0.0, 0.0, 0.3721], ["Ga", 0.1667, 0.3333, 0.3721], ["Ga", 0.3333, 0.6667, 0.3721], ["Ga", 0.3333, 0.1667, 0.3721], ["Ga", 0.5, 0.5, 0.3721], ["Ga", 0.6667, 0.8333, 0.3721], ["Ga", 0.5, 0.0, 0.3721], ["Ga", 0.6667, 0.3333, 0.3721], ["Ga", 0.8333, 0.6667, 0.3721], ["Ga", 0.8333, 0.1667, 0.3721], ["N", 0.1667, 0.6667, 0.3586], ["N", 0.3333, 1.0, 0.3586], ["N", 0.1667, 0.1667, 0.3586], ["N", 0.3333, 0.5, 0.3586], ["N", 0.5, 0.8333, 0.3586], ["N", 0.5, 0.3333, 0.3586], ["N", 0.6667, 0.6667, 0.3586], ["N", 0.8333, 1.0, 0.3586], ["N", 0.6667, 0.1667, 0.3586], ["N", 0.8333, 0.5, 0.3586], ["N", 0.0, 0.8333, 0.3586], ["N", 1.0, 0.3333, 0.3586], ["H", 0.3333, 1.0, 0.3371], ["H", 0.1667, 0.1667, 0.3371], ["H", 0.3333, 0.5, 0.3371], ["H", 0.5, 0.8333, 0.3371], ["H", 0.6667, 0.6667, 0.3371], ["H", 0.6667, 0.1667, 0.3371], ["H", 0.8333, 0.5, 0.3371], ["H", 0.0, 0.8333, 0.3371], ["H", 1.0, 0.3333, 0.3371], ["Ga", 0.0031, 0.4945, 0.9981], ["Ga", 0.1608, 0.8271, 0.0003], ["Ga", 0.9996, 0.0028, 0.0003], ["Ga", 0.1729, 0.3287, 0.9993], ["Ga", 0.3356, 0.6727, 0.9993], ["Ga", 0.3301, 0.1669, 0.9978], ["Ga", 0.4998, 0.5005, 0.0064], ["Ga", 0.6631, 0.8368, 0.0005], ["Ga", 0.4996, 0.0022, 0.0015], ["Ga", 0.6671, 0.3319, 0.0012], ["Ga", 0.8391, 0.6733, 0.9981], ["Ga", 0.8339, 0.1678, 0.0018], ["N", 0.1648, 0.6608, 0.0135], ["N", 0.3288, 0.9975, 0.0129], ["N", 0.167, 0.161, 0.0147], ["N", 0.3343, 0.5041, 0.0129], ["N", 0.4995, 0.8361, 0.0143], ["N", 0.498, 0.3323, 0.0135], ["N", 0.6685, 0.6682, 0.0128], ["N", 0.832, 0.9999, 0.014], ["N", 0.6674, 0.1677, 0.0151], ["N", 0.8366, 0.5024, 0.0109], ["N", 0.9994, 0.8361, 0.0139], ["N", 0.0065, 0.3323, 0.0134], ["Ga", 0.1662, 0.6656, 0.0544], ["Ga", 0.3321, 0.9996, 0.0541], ["Ga", 0.1669, 0.1654, 0.055], ["Ga", 0.3315, 0.5005, 0.055], ["Ga", 0.4998, 0.8337, 0.055], ["Ga", 0.4989, 0.3311, 0.0553], ["Ga", 0.6689, 0.6684, 0.055], ["Ga", 0.8339, 0.0003, 0.0549], ["Ga", 0.6668, 0.1663, 0.0555], ["Ga", 0.8349, 0.5011, 0.0537], ["Ga", 0.0005, 0.8344, 0.0546], ["Ga", 0.0014, 0.3337, 0.0545], ["N", 0.0, 0.5, 0.0682], ["N", 0.1667, 0.8333, 0.0682], ["N", 0.0, 0.0, 0.0682], ["N", 0.1667, 0.3333, 0.0682], ["N", 0.3333, 0.6667, 0.0682], ["N", 0.3333, 0.1667, 0.0682], ["N", 0.5, 0.5, 0.0682], ["N", 0.6667, 0.8333, 0.0682], ["N", 0.5, 0.0, 0.0682], ["N", 0.6667, 0.3333, 0.0682], ["N", 0.8333, 0.6667, 0.0682], ["N", 0.8333, 0.1667, 0.0682], ["Ga", 0.0, 0.5, 0.1094], ["Ga", 0.1667, 0.8333, 0.1094], ["Ga", 0.0, 0.0, 0.1094], ["Ga", 0.1667, 0.3333, 0.1094], ["Ga", 0.3333, 0.6667, 0.1094], ["Ga", 0.3333, 0.1667, 0.1094], ["Ga", 0.5, 0.5, 0.1094], ["Ga", 0.6667, 0.8333, 0.1094], ["Ga", 0.5, 0.0, 0.1094], ["Ga", 0.6667, 0.3333, 0.1094], ["Ga", 0.8333, 0.6667, 0.1094], ["Ga", 0.8333, 0.1667, 0.1094], ["N", 0.1667, 0.6667, 0.1229], ["N", 0.3333, 1.0, 0.1229], ["N", 0.1667, 0.1667, 0.1229], ["N", 0.3333, 0.5, 0.1229], ["N", 0.5, 0.8333, 0.1229], ["N", 0.5, 0.3333, 0.1229], ["N", 0.6667, 0.6667, 0.1229], ["N", 0.8333, 1.0, 0.1229], ["N", 0.6667, 0.1667, 0.1229], ["N", 0.8333, 0.5, 0.1229], ["N", 0.0, 0.8333, 0.1229], ["N", 1.0, 0.3333, 0.1229], ["Ga", 0.1667, 0.6667, 0.1641], ["Ga", 0.3333, 1.0, 0.1641], ["Ga", 0.1667, 0.1667, 0.1641], ["Ga", 0.3333, 0.5, 0.1641], ["Ga", 0.5, 0.8333, 0.1641], ["Ga", 0.5, 0.3333, 0.1641], ["Ga", 0.6667, 0.6667, 0.1641], ["Ga", 0.8333, 1.0, 0.1641], ["Ga", 0.6667, 0.1667, 0.1641], ["Ga", 0.8333, 0.5, 0.1641], ["Ga", 0.0, 0.8333, 0.1641], ["Ga", 1.0, 0.3333, 0.1641], ["N", 0.0, 0.5, 0.1776], ["N", 0.1667, 0.8333, 0.1776], ["N", 0.0, 0.0, 0.1776], ["N", 0.1667, 0.3333, 0.1776], ["N", 0.3333, 0.6667, 0.1776], ["N", 0.3333, 0.1667, 0.1776], ["N", 0.5, 0.5, 0.1776], ["N", 0.6667, 0.8333, 0.1776], ["N", 0.5, 0.0, 0.1776], ["N", 0.6667, 0.3333, 0.1776], ["N", 0.8333, 0.6667, 0.1776], ["N", 0.8333, 0.1667, 0.1776], ["Ga", 0.0, 0.5, 0.2188], ["Ga", 0.1667, 0.8333, 0.2188], ["Ga", 0.0, 0.0, 0.2188], ["Ga", 0.1667, 0.3333, 0.2188], ["Ga", 0.3333, 0.6667, 0.2188], ["Ga", 0.3333, 0.1667, 0.2188], ["Ga", 0.5, 0.5, 0.2188], ["Ga", 0.6667, 0.8333, 0.2188], ["Ga", 0.5, 0.0, 0.2188], ["Ga", 0.6667, 0.3333, 0.2188], ["Ga", 0.8333, 0.6667, 0.2188], ["Ga", 0.8333, 0.1667, 0.2188], ["N", 0.1667, 0.6667, 0.2323], ["N", 0.3333, 1.0, 0.2323], ["N", 0.1667, 0.1667, 0.2323], ["N", 0.3333, 0.5, 0.2323], ["N", 0.5, 0.8333, 0.2323], ["N", 0.5, 0.3333, 0.2323], ["N", 0.6667, 0.6667, 0.2323], ["N", 0.8333, 1.0, 0.2323], ["N", 0.6667, 0.1667, 0.2323], ["N", 0.8333, 0.5, 0.2323], ["N", 0.0, 0.8333, 0.2323], ["N", 1.0, 0.3333, 0.2323], ["H", 0.3333, 1.0, 0.2537], ["H", 0.1667, 0.1667, 0.2537], ["H", 0.3333, 0.5, 0.2537], ["H", 0.5, 0.8333, 0.2537], ["H", 0.6667, 0.6667, 0.2537], ["H", 0.6667, 0.1667, 0.2537], ["H", 0.8333, 0.5, 0.2537], ["H", 0.0, 0.8333, 0.2537], ["H", 1.0, 0.3333, 0.2537], ["O", 0.5753, 0.6925, 0.6701], ["O", 0.4483, 0.8333, 0.7707], ["O", 0.5197, 0.5869, 0.7798], ["P", 0.3381, 0.8689, 0.7816], ["O", 0.5722, 0.6942, 0.9164], ["P", 0.926, 0.3104, 0.9427], ["O", 0.6855, 0.8887, 0.8722], ["O", 0.2865, 0.3459, 0.8066], ["O", 0.0109, 0.8779, 0.7074], ["O", 0.9802, 0.0191, 0.9607], ["P", 0.8052, 0.4523, 0.7577], ["O", 0.217, 0.0353, 0.7341], ["O", 0.3775, 0.9932, 0.675], ["O", 0.8032, 0.8293, 0.7692], ["O", 0.2599, 0.5931, 0.8005], ["O", 0.7636, 0.3155, 0.7739], ["O", 0.664, 0.8474, 0.962], ["P", 0.2003, 0.0953, 0.8828], ["O", 0.7093, 0.9537, 0.6672], ["P", 0.9521, 0.7938, 0.6791], ["P", 0.6081, 0.9642, 0.8828], ["P", 0.798, 0.9269, 0.7919], ["Al", 0.8193, 0.8633, 0.9478], ["Al", 0.688, 0.2451, 0.8981], ["O", 0.8286, 0.8213, 0.6729], ["O", 0.8505, 0.5808, 0.9138], ["O", 0.8826, 0.2201, 0.7331], ["O", 0.4719, 0.2338, 0.8238], ["Al", 0.746, 0.5102, 0.7011], ["Al", 0.4885, 0.6994, 0.803], ["O", 0.847, 0.1796, 0.6296], ["O", 0.1938, 0.7627, 0.7724], ["O", 0.4916, 0.1583, 0.7167], ["O", 0.4477, 0.6725, 0.8383], ["O", 0.2796, 0.1016, 0.6268], ["P", 0.7958, 0.5454, 0.8839], ["O", 0.1249, 0.7748, 0.9124], ["O", 0.5125, 0.0337, 0.9628], ["O", 0.9012, 0.6445, 0.6866], ["O", 0.0589, 0.0213, 0.8673], ["O", 0.6072, 0.9557, 0.9154], ["Al", 0.9985, 0.233, 0.7088], ["O", 0.6368, 0.1408, 0.6799], ["O", 0.3729, 0.1531, 0.9599], ["O", 0.343, 0.7703, 0.9138], ["O", 0.1756, 0.1221, 0.9134], ["O", 0.5183, 0.4671, 0.6286], ["P", 0.1305, 0.0408, 0.7099], ["Al", 0.2212, 0.7372, 0.9402], ["O", 0.1158, 0.3126, 0.6292], ["O", 0.0596, 0.1199, 0.7193], ["O", 0.0071, 0.4553, 0.9587], ["O", 0.2983, 0.6406, 0.7283], ["O", 0.4599, 0.9108, 0.8708], ["P", 0.0418, 0.6689, 0.8435], ["O", 0.6386, 0.4486, 0.6714], ["O", 0.226, 0.8264, 0.6282], ["O", 0.0264, 0.5906, 0.817], ["Al", 0.3737, 0.0692, 0.8115], ["O", 0.6914, 0.1221, 0.8757], ["O", 0.5826, 0.7453, 0.7321], ["P", 0.2673, 0.4903, 0.7231], ["Al", 0.3834, 0.4092, 0.7738], ["O", 0.7071, 0.8083, 0.6263], ["Al", 0.4587, 0.795, 0.7337], ["O", 0.6958, 0.3904, 0.8808], ["O", 0.0275, 0.2705, 0.9298], ["O", 0.533, 0.1722, 0.9191], ["O", 0.833, 0.0731, 0.7823], ["Al", 0.5536, 0.629, 0.7043], ["O", 0.1893, 0.7107, 0.8575], ["O", 0.9709, 0.1906, 0.6725], ["O", 0.1556, 0.4382, 0.8455], ["Al", 0.2865, 0.8503, 0.8874], ["P", 0.6487, 0.4647, 0.6394], ["Al", 0.045, 0.959, 0.8327], ["Al", 0.3269, 0.2489, 0.8313], ["O", 0.2917, 0.2362, 0.8677], ["O", 0.3017, 0.6471, 0.6281], ["O", 0.9272, 0.5701, 0.8648], ["O", 0.1879, 0.6806, 0.6723], ["O", 0.2609, 0.4227, 0.752], ["O", 0.9059, 0.9483, 0.8148], ["P", 0.4977, 0.0565, 0.6957], ["Al", 0.1103, 0.1773, 0.9413], ["O", 0.8317, 0.1959, 0.9638], ["O", 0.0426, 0.5653, 0.6281], ["O", 0.6342, 0.3018, 0.9632], ["O", 0.2273, 0.2932, 0.9659], ["O", 0.6755, 0.5954, 0.7203], ["O", 0.3849, 0.4897, 0.7059], ["Al", 0.6783, 0.6575, 0.7566], ["O", 0.6521, 0.8534, 0.8046], ["O", 0.739, 0.6372, 0.8733], ["O", 0.5546, 0.0037, 0.6259], ["O", 0.354, 0.8969, 0.8137], ["Al", 0.0951, 0.5723, 0.7834], ["O", 0.9653, 0.5438, 0.7588], ["P", 0.9887, 0.1847, 0.6412], ["O", 0.1315, 0.4077, 0.7076], ["Al", 0.9658, 0.7463, 0.9294], ["O", 0.7666, 0.4128, 0.7265], ["O", 0.7403, 0.5377, 0.7691], ["O", 0.2121, 0.0658, 0.8184], ["Al", 0.2423, 0.9859, 0.6538], ["O", 0.8371, 0.3201, 0.9196], ["O", 0.3515, 0.7134, 0.9614], ["Al", 0.5032, 0.7878, 0.9328], ["P", 0.1877, 0.6739, 0.6415], ["O", 0.2713, 0.0051, 0.8811], ["O", 0.4937, 0.9372, 0.7134], ["O", 0.1166, 0.7696, 0.9636], ["Al", 0.3884, 0.1451, 0.745], ["O", 0.9805, 0.0498, 0.6308], ["O", 0.7809, 0.6021, 0.6304], ["O", 0.4274, 0.2939, 0.7615], ["O", 0.6573, 0.3388, 0.6275], ["Al", 0.2743, 0.6131, 0.8414], ["Al", 0.876, 0.2406, 0.7683], ["Al", 0.1621, 0.4021, 0.8105], ["O", 0.2034, 0.0852, 0.682], ["O", 0.8677, 0.8372, 0.9141], ["Al", 0.6805, 0.0793, 0.6501], ["O", 0.0291, 0.3724, 0.7869], ["Al", 0.7057, 0.7612, 0.8921], ["P", 0.5128, 0.1648, 0.9508], ["O", 0.8542, 0.7295, 0.961], ["P", 0.7001, 0.8196, 0.6577], ["O", 0.0295, 0.7963, 0.8395], ["O", 0.383, 0.0257, 0.773], ["O", 0.0552, 0.8533, 0.6559]]}, "structure_after_r2scan": {"lattice_angstrom": [[9.567, 5.524, 0.0], [-9.567, 5.524, 0.0], [0.0, 0.0, 47.485]], "sites_fractional": [["Ga", 0.0048, 0.5077, 0.5908], ["Ga", 0.1741, 0.8363, 0.5914], ["Ga", 0.0018, 0.0066, 0.5934], ["Ga", 0.1628, 0.3322, 0.5911], ["Ga", 0.3313, 0.6663, 0.5903], ["Ga", 0.3287, 0.1584, 0.5921], ["Ga", 0.4998, 0.4951, 0.5905], ["Ga", 0.6644, 0.8298, 0.5891], ["Ga", 0.5015, 0.9983, 0.5908], ["Ga", 0.6646, 0.3307, 0.5885], ["Ga", 0.8294, 0.6609, 0.5916], ["Ga", 0.8303, 0.1682, 0.589], ["N", 0.1684, 0.6698, 0.5756], ["N", 0.337, 0.9983, 0.5765], ["N", 0.1646, 0.1676, 0.5776], ["N", 0.3326, 0.497, 0.5787], ["N", 0.499, 0.8294, 0.5769], ["N", 0.4943, 0.3263, 0.5769], ["N", 0.6659, 0.6631, 0.5767], ["N", 0.8322, 1.0, 0.5778], ["N", 0.6672, 0.1676, 0.5762], ["N", 0.8347, 0.4995, 0.5769], ["N", 0.9995, 0.8349, 0.5812], ["N", 0.9986, 0.3364, 0.5775], ["Ga", 0.167, 0.6674, 0.5357], ["Ga", 0.3341, 0.9999, 0.5363], ["Ga", 0.1667, 0.1668, 0.5367], ["Ga", 0.3332, 0.4995, 0.5368], ["Ga", 0.4993, 0.8329, 0.5362], ["Ga", 0.4982, 0.3316, 0.5362], ["Ga", 0.6667, 0.6658, 0.536], ["Ga", 0.8337, 0.9999, 0.5364], ["Ga", 0.6664, 0.1666, 0.5356], ["Ga", 0.8342, 0.5002, 0.5362], ["Ga", 0.0002, 0.8338, 0.5376], ["Ga", 0.0002, 0.3345, 0.5363], ["N", 0.0, 0.5, 0.5227], ["N", 0.1667, 0.8333, 0.5227], ["N", 0.0, 0.0, 0.5227], ["N", 0.1667, 0.3333, 0.5227], ["N", 0.3333, 0.6667, 0.5227], ["N", 0.3333, 0.1667, 0.5227], ["N", 0.5, 0.5, 0.5227], ["N", 0.6667, 0.8333, 0.5227], ["N", 0.5, 0.0, 0.5227], ["N", 0.6667, 0.3333, 0.5227], ["N", 0.8333, 0.6667, 0.5227], ["N", 0.8333, 0.1667, 0.5227], ["Ga", 0.0, 0.5, 0.4815], ["Ga", 0.1667, 0.8333, 0.4815], ["Ga", 0.0, 0.0, 0.4815], ["Ga", 0.1667, 0.3333, 0.4815], ["Ga", 0.3333, 0.6667, 0.4815], ["Ga", 0.3333, 0.1667, 0.4815], ["Ga", 0.5, 0.5, 0.4815], ["Ga", 0.6667, 0.8333, 0.4815], ["Ga", 0.5, 0.0, 0.4815], ["Ga", 0.6667, 0.3333, 0.4815], ["Ga", 0.8333, 0.6667, 0.4815], ["Ga", 0.8333, 0.1667, 0.4815], ["N", 0.1667, 0.6667, 0.468], ["N", 0.3333, 1.0, 0.468], ["N", 0.1667, 0.1667, 0.468], ["N", 0.3333, 0.5, 0.468], ["N", 0.5, 0.8333, 0.468], ["N", 0.5, 0.3333, 0.468], ["N", 0.6667, 0.6667, 0.468], ["N", 0.8333, 1.0, 0.468], ["N", 0.6667, 0.1667, 0.468], ["N", 0.8333, 0.5, 0.468], ["N", 0.0, 0.8333, 0.468], ["N", 1.0, 0.3333, 0.468], ["Ga", 0.1667, 0.6667, 0.4268], ["Ga", 0.3333, 1.0, 0.4268], ["Ga", 0.1667, 0.1667, 0.4268], ["Ga", 0.3333, 0.5, 0.4268], ["Ga", 0.5, 0.8333, 0.4268], ["Ga", 0.5, 0.3333, 0.4268], ["Ga", 0.6667, 0.6667, 0.4268], ["Ga", 0.8333, 1.0, 0.4268], ["Ga", 0.6667, 0.1667, 0.4268], ["Ga", 0.8333, 0.5, 0.4268], ["Ga", 0.0, 0.8333, 0.4268], ["Ga", 1.0, 0.3333, 0.4268], ["N", 0.0, 0.5, 0.4133], ["N", 0.1667, 0.8333, 0.4133], ["N", 0.0, 0.0, 0.4133], ["N", 0.1667, 0.3333, 0.4133], ["N", 0.3333, 0.6667, 0.4133], ["N", 0.3333, 0.1667, 0.4133], ["N", 0.5, 0.5, 0.4133], ["N", 0.6667, 0.8333, 0.4133], ["N", 0.5, 0.0, 0.4133], ["N", 0.6667, 0.3333, 0.4133], ["N", 0.8333, 0.6667, 0.4133], ["N", 0.8333, 0.1667, 0.4133], ["Ga", 0.0, 0.5, 0.3721], ["Ga", 0.1667, 0.8333, 0.3721], ["Ga", 0.0, 0.0, 0.3721], ["Ga", 0.1667, 0.3333, 0.3721], ["Ga", 0.3333, 0.6667, 0.3721], ["Ga", 0.3333, 0.1667, 0.3721], ["Ga", 0.5, 0.5, 0.3721], ["Ga", 0.6667, 0.8333, 0.3721], ["Ga", 0.5, 0.0, 0.3721], ["Ga", 0.6667, 0.3333, 0.3721], ["Ga", 0.8333, 0.6667, 0.3721], ["Ga", 0.8333, 0.1667, 0.3721], ["N", 0.1667, 0.6667, 0.3586], ["N", 0.3333, 1.0, 0.3586], ["N", 0.1667, 0.1667, 0.3586], ["N", 0.3333, 0.5, 0.3586], ["N", 0.5, 0.8333, 0.3586], ["N", 0.5, 0.3333, 0.3586], ["N", 0.6667, 0.6667, 0.3586], ["N", 0.8333, 1.0, 0.3586], ["N", 0.6667, 0.1667, 0.3586], ["N", 0.8333, 0.5, 0.3586], ["N", 0.0, 0.8333, 0.3586], ["N", 1.0, 0.3333, 0.3586], ["H", 0.3333, 1.0, 0.3371], ["H", 0.1667, 0.1667, 0.3371], ["H", 0.3333, 0.5, 0.3371], ["H", 0.5, 0.8333, 0.3371], ["H", 0.6667, 0.6667, 0.3371], ["H", 0.6667, 0.1667, 0.3371], ["H", 0.8333, 0.5, 0.3371], ["H", 0.0, 0.8333, 0.3371], ["H", 1.0, 0.3333, 0.3371], ["Ga", 0.0105, 0.5201, 0.9981], ["Ga", 0.1582, 0.8188, 0.0009], ["Ga", 0.9991, 0.0061, 0.9998], ["Ga", 0.1695, 0.3344, 0.9982], ["Ga", 0.3347, 0.6713, 0.9992], ["Ga", 0.3294, 0.1649, 0.0003], ["Ga", 0.5014, 0.502, 0.0061], ["Ga", 0.6657, 0.8407, 0.0004], ["Ga", 0.4998, 0.0039, 0.001], ["Ga", 0.6664, 0.3338, 0.0009], ["Ga", 0.8387, 0.6746, 0.9978], ["Ga", 0.8362, 0.1766, 0.0002], ["N", 0.1752, 0.6668, 0.0168], ["N", 0.326, 0.9944, 0.013], ["N", 0.1665, 0.1668, 0.0139], ["N", 0.3351, 0.5035, 0.0128], ["N", 0.4992, 0.8372, 0.0135], ["N", 0.4982, 0.3333, 0.0143], ["N", 0.6697, 0.6704, 0.0131], ["N", 0.8347, 0.0084, 0.0138], ["N", 0.6678, 0.1699, 0.0145], ["N", 0.8343, 0.5046, 0.0113], ["N", 0.0005, 0.8388, 0.0132], ["N", 0.006, 0.3452, 0.0118], ["Ga", 0.1677, 0.6663, 0.056], ["Ga", 0.3316, 0.9982, 0.0543], ["Ga", 0.1663, 0.1663, 0.0546], ["Ga", 0.3314, 0.5005, 0.0547], ["Ga", 0.4991, 0.8335, 0.0545], ["Ga", 0.4995, 0.332, 0.0555], ["Ga", 0.6689, 0.6686, 0.0549], ["Ga", 0.834, 0.0018, 0.0546], ["Ga", 0.6672, 0.1666, 0.0551], ["Ga", 0.8345, 0.5012, 0.0537], ["Ga", 0.0005, 0.8347, 0.0543], ["Ga", 0.0014, 0.3358, 0.0535], ["N", 0.0, 0.5, 0.0682], ["N", 0.1667, 0.8333, 0.0682], ["N", 0.0, 0.0, 0.0682], ["N", 0.1667, 0.3333, 0.0682], ["N", 0.3333, 0.6667, 0.0682], ["N", 0.3333, 0.1667, 0.0682], ["N", 0.5, 0.5, 0.0682], ["N", 0.6667, 0.8333, 0.0682], ["N", 0.5, 0.0, 0.0682], ["N", 0.6667, 0.3333, 0.0682], ["N", 0.8333, 0.6667, 0.0682], ["N", 0.8333, 0.1667, 0.0682], ["Ga", 0.0, 0.5, 0.1094], ["Ga", 0.1667, 0.8333, 0.1094], ["Ga", 0.0, 0.0, 0.1094], ["Ga", 0.1667, 0.3333, 0.1094], ["Ga", 0.3333, 0.6667, 0.1094], ["Ga", 0.3333, 0.1667, 0.1094], ["Ga", 0.5, 0.5, 0.1094], ["Ga", 0.6667, 0.8333, 0.1094], ["Ga", 0.5, 0.0, 0.1094], ["Ga", 0.6667, 0.3333, 0.1094], ["Ga", 0.8333, 0.6667, 0.1094], ["Ga", 0.8333, 0.1667, 0.1094], ["N", 0.1667, 0.6667, 0.1229], ["N", 0.3333, 1.0, 0.1229], ["N", 0.1667, 0.1667, 0.1229], ["N", 0.3333, 0.5, 0.1229], ["N", 0.5, 0.8333, 0.1229], ["N", 0.5, 0.3333, 0.1229], ["N", 0.6667, 0.6667, 0.1229], ["N", 0.8333, 1.0, 0.1229], ["N", 0.6667, 0.1667, 0.1229], ["N", 0.8333, 0.5, 0.1229], ["N", 0.0, 0.8333, 0.1229], ["N", 1.0, 0.3333, 0.1229], ["Ga", 0.1667, 0.6667, 0.1641], ["Ga", 0.3333, 1.0, 0.1641], ["Ga", 0.1667, 0.1667, 0.1641], ["Ga", 0.3333, 0.5, 0.1641], ["Ga", 0.5, 0.8333, 0.1641], ["Ga", 0.5, 0.3333, 0.1641], ["Ga", 0.6667, 0.6667, 0.1641], ["Ga", 0.8333, 1.0, 0.1641], ["Ga", 0.6667, 0.1667, 0.1641], ["Ga", 0.8333, 0.5, 0.1641], ["Ga", 0.0, 0.8333, 0.1641], ["Ga", 1.0, 0.3333, 0.1641], ["N", 0.0, 0.5, 0.1776], ["N", 0.1667, 0.8333, 0.1776], ["N", 0.0, 0.0, 0.1776], ["N", 0.1667, 0.3333, 0.1776], ["N", 0.3333, 0.6667, 0.1776], ["N", 0.3333, 0.1667, 0.1776], ["N", 0.5, 0.5, 0.1776], ["N", 0.6667, 0.8333, 0.1776], ["N", 0.5, 0.0, 0.1776], ["N", 0.6667, 0.3333, 0.1776], ["N", 0.8333, 0.6667, 0.1776], ["N", 0.8333, 0.1667, 0.1776], ["Ga", 0.0, 0.5, 0.2188], ["Ga", 0.1667, 0.8333, 0.2188], ["Ga", 0.0, 0.0, 0.2188], ["Ga", 0.1667, 0.3333, 0.2188], ["Ga", 0.3333, 0.6667, 0.2188], ["Ga", 0.3333, 0.1667, 0.2188], ["Ga", 0.5, 0.5, 0.2188], ["Ga", 0.6667, 0.8333, 0.2188], ["Ga", 0.5, 0.0, 0.2188], ["Ga", 0.6667, 0.3333, 0.2188], ["Ga", 0.8333, 0.6667, 0.2188], ["Ga", 0.8333, 0.1667, 0.2188], ["N", 0.1667, 0.6667, 0.2323], ["N", 0.3333, 1.0, 0.2323], ["N", 0.1667, 0.1667, 0.2323], ["N", 0.3333, 0.5, 0.2323], ["N", 0.5, 0.8333, 0.2323], ["N", 0.5, 0.3333, 0.2323], ["N", 0.6667, 0.6667, 0.2323], ["N", 0.8333, 1.0, 0.2323], ["N", 0.6667, 0.1667, 0.2323], ["N", 0.8333, 0.5, 0.2323], ["N", 0.0, 0.8333, 0.2323], ["N", 1.0, 0.3333, 0.2323], ["H", 0.3333, 1.0, 0.2537], ["H", 0.1667, 0.1667, 0.2537], ["H", 0.3333, 0.5, 0.2537], ["H", 0.5, 0.8333, 0.2537], ["H", 0.6667, 0.6667, 0.2537], ["H", 0.6667, 0.1667, 0.2537], ["H", 0.8333, 0.5, 0.2537], ["H", 0.0, 0.8333, 0.2537], ["H", 1.0, 0.3333, 0.2537], ["O", 0.5524, 0.6994, 0.6741], ["O", 0.4242, 0.8296, 0.773], ["O", 0.4961, 0.565, 0.7845], ["P", 0.3114, 0.8559, 0.785], ["O", 0.5072, 0.6415, 0.9175], ["P", 0.9083, 0.2991, 0.9365], ["O", 0.6237, 0.8525, 0.8764], ["O", 0.2511, 0.3271, 0.8087], ["O", 0.9759, 0.9122, 0.7049], ["O", 0.9718, 0.0148, 0.9602], ["P", 0.7804, 0.4391, 0.7577], ["O", 0.1953, 0.0174, 0.7321], ["O", 0.3644, 0.9875, 0.677], ["O", 0.7706, 0.8114, 0.7718], ["O", 0.2087, 0.5647, 0.8055], ["O", 0.7319, 0.2979, 0.7725], ["O", 0.666, 0.8465, 0.9628], ["P", 0.1668, 0.0661, 0.8843], ["O", 0.7089, 0.9573, 0.6675], ["P", 0.9365, 0.8032, 0.6804], ["P", 0.5372, 0.9194, 0.8862], ["P", 0.7696, 0.9126, 0.7939], ["Al", 0.8133, 0.8623, 0.948], ["Al", 0.6463, 0.2235, 0.897], ["O", 0.8022, 0.7945, 0.6678], ["O", 0.7743, 0.5385, 0.9126], ["O", 0.8558, 0.191, 0.7337], ["O", 0.4457, 0.2276, 0.8242], ["Al", 0.7363, 0.5181, 0.7026], ["Al", 0.4842, 0.6705, 0.8112], ["O", 0.8418, 0.1795, 0.6307], ["O", 0.1649, 0.7455, 0.778], ["O", 0.4754, 0.1453, 0.7196], ["O", 0.4056, 0.6325, 0.843], ["O", 0.2686, 0.093, 0.6265], ["P", 0.7329, 0.5117, 0.8816], ["O", 0.0626, 0.7298, 0.9164], ["O", 0.5018, 0.0439, 0.9632], ["O", 0.8971, 0.6643, 0.6932], ["O", 0.0264, 0.9992, 0.8683], ["O", 0.5157, 0.897, 0.9183], ["Al", 0.9848, 0.2341, 0.7104], ["O", 0.623, 0.1363, 0.6815], ["O", 0.3596, 0.1634, 0.9618], ["O", 0.2521, 0.6807, 0.9115], ["O", 0.146, 0.0974, 0.9146], ["O", 0.5222, 0.4699, 0.6286], ["P", 0.124, 0.0551, 0.7092], ["Al", 0.1336, 0.6396, 0.9402], ["O", 0.1102, 0.3097, 0.6296], ["O", 0.0866, 0.1589, 0.7207], ["O", 0.0074, 0.4518, 0.9469], ["O", 0.2755, 0.6456, 0.7302], ["O", 0.3917, 0.8593, 0.8729], ["P", 0.9902, 0.6425, 0.8429], ["O", 0.6461, 0.4575, 0.6711], ["O", 0.2157, 0.8236, 0.6294], ["O", 0.9644, 0.5527, 0.8178], ["Al", 0.3507, 0.0613, 0.8126], ["O", 0.6216, 0.0765, 0.8793], ["O", 0.5501, 0.7244, 0.7368], ["P", 0.2401, 0.4939, 0.7258], ["Al", 0.3494, 0.3926, 0.7761], ["O", 0.6591, 0.7914, 0.6272], ["Al", 0.4393, 0.7919, 0.7371], ["O", 0.6462, 0.3568, 0.8762], ["O", 0.9872, 0.2341, 0.9228], ["O", 0.5045, 0.1748, 0.92], ["O", 0.7747, 0.0443, 0.783], ["Al", 0.5227, 0.6201, 0.7067], ["O", 0.1328, 0.6774, 0.8576], ["O", 0.9695, 0.1917, 0.6736], ["O", 0.114, 0.405, 0.8488], ["Al", 0.219, 0.7979, 0.8897], ["P", 0.6537, 0.4688, 0.6392], ["Al", 0.0181, 0.9442, 0.8333], ["Al", 0.2973, 0.2333, 0.8331], ["O", 0.2666, 0.2055, 0.8697], ["O", 0.3002, 0.6507, 0.6283], ["O", 0.8763, 0.5576, 0.8656], ["O", 0.1818, 0.6738, 0.6727], ["O", 0.2418, 0.4308, 0.7547], ["O", 0.8962, 0.9581, 0.8135], ["P", 0.4852, 0.0489, 0.6977], ["Al", 0.0882, 0.1716, 0.9397], ["O", 0.8286, 0.2108, 0.9623], ["O", 0.0397, 0.5612, 0.6281], ["O", 0.6232, 0.3099, 0.963], ["O", 0.1919, 0.3041, 0.9623], ["O", 0.6457, 0.5839, 0.7212], ["O", 0.3504, 0.4868, 0.707], ["Al", 0.647, 0.6409, 0.7583], ["O", 0.6355, 0.8302, 0.8115], ["O", 0.6719, 0.6014, 0.872], ["O", 0.5494, 0.0095, 0.6266], ["O", 0.3371, 0.8936, 0.8165], ["Al", 0.0594, 0.5511, 0.7864], ["O", 0.9403, 0.5284, 0.7601], ["P", 0.9831, 0.1836, 0.6423], ["O", 0.0984, 0.4141, 0.7122], ["Al", 0.8974, 0.7039, 0.9255], ["O", 0.7499, 0.4086, 0.726], ["O", 0.7141, 0.523, 0.7691], ["O", 0.187, 0.0506, 0.8204], ["Al", 0.2334, 0.9848, 0.655], ["O", 0.8053, 0.2993, 0.9153], ["O", 0.3094, 0.6747, 0.9609], ["Al", 0.4141, 0.7174, 0.9291], ["P", 0.1828, 0.6717, 0.642], ["O", 0.222, 0.9624, 0.8841], ["O", 0.486, 0.9287, 0.714], ["O", 0.0691, 0.6836, 0.9714], ["Al", 0.3614, 0.1292, 0.7463], ["O", 0.9725, 0.0476, 0.6315], ["O", 0.7849, 0.6044, 0.6294], ["O", 0.3887, 0.2777, 0.7615], ["O", 0.6598, 0.3407, 0.6277], ["Al", 0.2309, 0.5809, 0.8443], ["Al", 0.8403, 0.2172, 0.7685], ["Al", 0.1177, 0.3733, 0.8134], ["O", 0.1988, 0.093, 0.6815], ["O", 0.8135, 0.8037, 0.9132], ["Al", 0.6725, 0.0808, 0.6515], ["O", 0.9896, 0.343, 0.7885], ["Al", 0.6432, 0.7212, 0.8942], ["P", 0.4973, 0.1723, 0.9519], ["O", 0.8461, 0.7239, 0.9602], ["P", 0.6758, 0.8136, 0.6584], ["O", 0.9857, 0.7733, 0.837], ["O", 0.3472, 0.0101, 0.7749], ["O", 0.0472, 0.8534, 0.6586]]}, "definitions": "The barrier for holes is the channel's valence edge less the insulator's, and that for electrons is the insulator's conduction edge less the channel's. By our own rule, the glass's valence edge passes over one filled level for every 20 anions, which in oxides usually puts it 0.2 to 0.7 eV under the highest, and with nitrogen can put it further. Its conduction edge passes over up to as many empty levels that are spread over fewer than ten atoms.", "run_times": ["r²SCAN and HSE06 on the channel's crystal (4 atoms): 11 s on 16 vCPUs (Intel Xeon).", "melt, quench and vibrations of the glass with PET-MAD, 6 runs (116 atoms): 2,844 to 3,034 s each on 4 vCPUs (AMD EPYC).", "r²SCAN relaxation of the glass in the DFT code, with no result: 338 s on 16 vCPUs (AMD EPYC).", "r²SCAN relaxation of the glass in the DFT code, 5 runs (116 atoms): 113 to 223 s each on 16 vCPUs (AMD EPYC).", "levels of the glass in the DFT code, once with HSE06 and twice with dielectric-dependent PBE0, 5 runs (116 atoms): 289 to 526 s each on 16 vCPUs (AMD EPYC, Intel Xeon).", "melt and quench of the insulator on the channel with PET-MAD, 10 runs (299 atoms): 737 to 2,264 s each on 16 vCPUs (AMD EPYC, Intel Xeon).", "r²SCAN relaxation of the stack in the DFT code, 10 runs (389 atoms): 384 to 886 s each on 16 vCPUs (AMD EPYC, Intel Xeon)."]}